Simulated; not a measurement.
{"formula": "HfTaNb2", "space_group": "P4/mmm", "property": "Bader charges", "method": {"name": "r²SCAN, with Bader's analysis of the density", "program": "our DFT code", "known_error": "In our tests on over 100 crystals, our DFT code's and VASP's mean charges of an element differed by 0.01 e in the median, and by about 0.3 e at most, in perchlorates, where our DFT code's match a calculation with all the electrons."}, "notes": ["A Bader charge is not an oxidation state: in a salt it's usually smaller, and in an alloy it also counts how the atoms share the space.", "Our own script averages the atoms' charges, and gives any maximum of the density on a bond between two like atoms of a non-metal or metalloid to those atoms.", "Electrons between the atoms, as in an electride, count as an atom's unless the density has a maximum there.", "The values leave out spin–orbit coupling."], "values": {"mean_charges_e": {"Hf": 0.65, "Ta": -0.17, "Nb": -0.24}, "mean_basin_volumes_Å3": {"Hf": 17.9, "Ta": 19.0, "Nb": 19.7}}, "structure": {"cell": {"a": 3.335, "c": 6.854}, "sites": [["Hf", "1a", 0, 0, 0], ["Ta", "1b", 0, 0, 0.5], ["Nb", "2h", 0.5, 0.5, 0.271]], "relaxed_in": "r²SCAN", "starting_structure": "a calculated one from the Alexandria database"}, "ground_state": {"method": "r²SCAN", "program": "our DFT code", "energy_above_hull_meV_per_atom": 68, "magnetic_order": "none"}, "run_times": {"this_property": ["Our DFT code, r²SCAN single point with Bader charges (4 atoms, 2,744 k-points): 28 s on 4 vCPUs (AMD EPYC)."]}}